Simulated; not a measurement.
{"formula": "GaS", "space_group": "P6_3/mmc", "property": "Raman spectrum", "method": {"name": "harmonic modes at Γ, from force constants by displacements in r²SCAN+rVV10, and Born charges and Raman tensors by perturbation theory in r²SCAN, with Placzek's formula for a powder's areas at 532 nm and 300 K, off resonance", "program": "The DFT code, with our own scripts for the modes, their symmetries and their areas", "known_error": "In our tests on 40 insulators, half of 110 measured Raman lines were met within 1.4%, and nine in ten within 7%; the line of largest area was the one that is measured strongest in 8 of 10 crystals (whose spectra we took from memory), and no efficiency was set against a measured one."}, "notes": ["Strongest means of largest area. Widths aren't calculated, and a narrow line may stand taller.", "The remaining notes are on the crystal's structure and ground state.", "The gap in r²SCAN+rVV10 is typically 20 to 30% too narrow, by our tests."], "caution": "Some of these results are doubtful; see the notes after them.", "values": {"lines_allowed_by_symmetry": 6, "strongest_line_cm-1": 189, "strongest_line_percent_of_area": 58, "strongest_line_efficiency_1e-9_per_cm_per_sr": 2000, "total_efficiency_1e-9_per_cm_per_sr": 3500, "lines": [{"frequency_cm-1": 22, "symmetry": "E2g", "area_percent_of_strongest": null, "kinetic_energy_and_motion": "Ga 70%, S 30%"}, {"frequency_cm-1": 74, "symmetry": "E1g", "area_percent_of_strongest": 26, "kinetic_energy_and_motion": "Ga 72%, S 28%"}, {"frequency_cm-1": 189, "symmetry": "A1g", "area_percent_of_strongest": 100, "kinetic_energy_and_motion": "S 52%, Ga 48%"}, {"frequency_cm-1": 294, "symmetry": "E1g", "area_percent_of_strongest": 6, "kinetic_energy_and_motion": "S 72%, Ga 28%; stretches Ga–S"}, {"frequency_cm-1": 366, "symmetry": "A1g", "area_percent_of_strongest": 39, "kinetic_energy_and_motion": "Ga 52%, S 48%"}], "other_lines_cm-1": [298], "optical_modes_by_where_symmetry_allows_them": {"Raman": "2A1g + 2E1g + 2E2g", "infrared": "A2u + E1u", "neither Raman nor infrared": "2B1g + 2B2u + 2E2u"}, "mean_electronic_permittivity": 5.93}, "measured": ["Measured: electronic permittivity 5.3 (hexagonal, along c).", "Measured: electronic permittivity 6.54 (beta, hexagonal layered, single crystal, in the basal plane, 300 K, refractive index dispersion from transmission and reflection).", "Measured: electronic permittivity 6.7 (hexagonal, in the basal plane)."], "structure": {"cell": {"a": 3.581, "c": 15.507}, "sites": [["Ga", "4e", 0, 0, 0.1714], ["S", "4f", "1/3", "2/3", 0.1024]], "relaxed_in": "r²SCAN+rVV10", "starting_structure": "a calculated one from the Materials Project"}, "ground_state": {"method": "r²SCAN+rVV10", "program": "dft", "energy_above_hull_meV_per_atom": 0, "magnetic_order": "none"}, "notes_on_the_results": {"notes": ["Of the 6 lines, 5 are described in full. What is described has about 99% of the area, and takes in every line above 50 cm⁻¹ that has 3% of the strongest one's area or more.", "Its lines under 50 cm⁻¹ aren't counted among the strongest, in the shares or in the efficiencies. They lie close to the laser's own line, and their areas go nearly as the inverse square of an unsure frequency. As calculated, and in percent of the strongest line above 50 cm⁻¹, the area is 3 at 22 cm⁻¹.", "With a least direct gap of only 2.18 eV in r²SCAN+rVV10, the Raman strengths are rough, and in our test a gap of 1.2 eV gave ZnO the wrong strongest line. They grow fast as a gap narrows, so any error in the gap shows in them, and a laser of 2.33 eV that is near the real gap, or above it, gives other strengths, by resonance.", "A separate calculation of its harmonic spectrum, by frozen waves, found no imaginary mode at its own wavevectors."]}, "run_times": {"this_property": ["r²SCAN+rVV10 finite-difference Γ-point phonons with their ground state (8 atoms, 128 k-points): 25 s on 16 vCPUs (AMD EPYC).", "r²SCAN DFPT permittivity and Born charges with their ground state (8 atoms, 128 k-points, 128-point k-mesh for the field's response in a reduced basis): 77 s on 16 vCPUs (AMD EPYC).", "r²SCAN DFPT Raman tensors and χ⁽²⁾ with their ground state (8 atoms, 98 k-points, 784-point k-mesh for the field's response in a reduced basis): 20 min on 16 vCPUs (AMD EPYC).", "Together these used 5.9 vCPU-hours."]}}